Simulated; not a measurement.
{"title": "Selective deposition: RuO₄ [ruthenium tetroxide] on a layer of the inhibitor Si(nBu)(OH)₃ [butyltrihydroxysilane] on bare Cu(111)", "layer": {"each_molecule_binds_by": "Si(nBu)(OH)₃ → SiC₄H₁₁O₃* + ½ H₂", "molecules_in_the_full_cell": 8, "molecules_per_nm2": 5.4, "note": "The layer is taken as given here, whether or not it would form and last at a process's temperature. Its groups differ in their H atoms, and by their shortest bonds the cell has 6 SiC₄H₁₁O₃, 1 SiC₄H₁₂O₃ and 1 SiC₄H₁₀O₃."}, "notation": "A star marks what is bound to the surface, and an inhibitor's group is written as its formula in square brackets.", "series": [{"series": "Selective deposition: RuO₄ [ruthenium tetroxide] on a layer of Si(nBu)(OH)₃ [butyltrihydroxysilane] on each surface", "what_changes": "the surface"}, {"series": "Selective deposition: each precursor on a layer of Si(nBu)(OH)₃ [butyltrihydroxysilane] on bare Cu(111)", "what_changes": "the precursor"}, {"series": "Selective deposition: RuO₄ [ruthenium tetroxide] on a layer of each inhibitor on bare Cu(111)", "what_changes": "the inhibitor"}], "method": {"slab": "The slab was cut from the bulk crystal, with 4 atomic layers. The lowest 2 are held at the bulk's places. Its pattern was then repeated in a wider cell. Learned potentials proposed the layer's packing. For this record DFT relaxed all but the 54 held atoms of the slab's 260 (Cu₁₀₈Si₈C₃₂H₈₈O₂₄), in a periodic cell of 13.08 by 13.08 Å at 120° (1.48 nm²) that is 30 Å high. Those atoms and that height are the full layer's.", "dft": "Plane-wave PAW DFT, with a cutoff of 540 eV (around which the plane waves fade out), a 2×2 mesh of k-points shifted from Γ by 0.5 and 0.5 of a step, Gaussian smearing of 0.2 eV and a dipole correction. Each gas is one molecule in a box, at the same cutoff. Structures were converged on r²SCAN+rVV10's own forces, to 0.05 eV/Å, or at worst 0.1, unless a doubt says otherwise, by our optimiser, in which a learned potential only chooses the next point. Each energy is then a single point with a search for lower electronic states, magnetic ones included. The values in optB88-vdW and rev-vdW-DF2 are such single points on r²SCAN+rVV10's structures, and not those methods' own minima or saddles.", "search": "The structures were proposed by the potential PET-MAD (PET-MAD-S 1.6, learned from r²SCAN without spin), with D3(BJ) added. For binding, the whole precursor was dropped on the layer from up to 40 starts, and the lowest were briefly annealed with the layer. A reaction's own start counts as bound too, unless the potential's way in to it has a hump that would hinder it. A lower start behind such a hump is noted, or listed as a reaction if it binds by over 1.8 eV. Each search's energies count from the lowest, in DFT, of a few forms of the layer alone, among them any lower one that it had itself made. These reactions were searched, unless a note says otherwise: the sort that is fastest on the clean face and up to two others, at the roomiest places that the layer leaves, and the likeliest of a few sorts of attack on the inhibitor. For each, the precursor was lowered into the layer from up to 40 starts, held with its bonds half made, and annealed. The lowest structures were climbed to saddles, or scanned along those bonds. Where the top was low, the precursor was also drawn back out by stages, to look for a higher point on its way in. DFT then converged the best path's top and its products, but didn't follow the path between them. A saddle has a negative curvature in DFT along the reacting bonds, and may have soft unstable motions besides. Where none was reached, the top is a structure that springs held, without the springs' energy, which can lie above or below the true saddle. Where the way in has a top too, the values are for the one whose free energy at 500 K is estimated to be higher, and each rate takes whichever is higher by its own method and temperature. Where DFT's top came out low enough for the way in to matter, that way was searched again, and its hump is given if DFT has it over 0.1 eV above the top. A second learned potential also annealed some of the best structures, and its structure is used where DFT found that clearly lower. A lower pose or path, or another reaction altogether, may exist.", "warnings": "The optimiser's points go through the program's interface for dynamics, which can warn of a trajectory's energy whenever the search jumps to an unrelated structure. A real change of electronic state at a given structure shows against its single point, and is then listed as a doubt.", "states": "All of these are r²SCAN+rVV10's, unless a key names another method. An atom's number is its place in the cell, and a bonded neighbour is any atom within about 1.3 times the sum of the covalent radii, which at a saddle can be a mere contact. Energies count from the surface before the step, with any arriving gas far away. Atoms' moments are Hirshfeld's. The dipole is the whole cell's, and is positive where its positive end is on top. The room above a site is the mean distance to the inhibitors' nearest heavy atom from points 1.5, 3 and 4.5 Å above it, each counted up to 6 Å. Positions are those of the precursor and the atoms that hold it, with the vacuum along +z.", "rates": "Rates are by transition-state theory, from each named method's energies on r²SCAN+rVV10's structures, with a value for each temperature. The spread is the range of the methods' logarithms. rev-vdW-DF2 and optB88-vdW are close kin, so their agreement shows little. Gases are ideal, with their translation, rigid rotation, symmetry number and spin. Vibrations from the clean face are r²SCAN+rVV10's harmonic ones for the same sort of state without the inhibitor, so they leave out any entropy that crowding takes. Estimated vibrations come from a rule of ours, which turns a gas's rigid motions into soft vibrations and is fitted to calculated ones, so their prefactors are only typical ones. On 919 calculated states, most of them outside that fit, it misses the free energy's thermal part by 12% on average (about 13-fold in a rate at 280 °C), and by far more with bulky ligands, so it's shifted to match a like calculated state where there is one. Every site is taken to cover 0.2 nm², to match the calculated one, to ignore its neighbours and to trap each molecule that strikes it while it's empty. Desorption follows from that by detailed balance. “At once” marks a constant over kT/h, about 10¹³ s⁻¹, where this theory fails and no spread is given. A reaction's rate is how fast an unreacted site is converted for good, if that were its only reaction. A product can fall back until its by-product leaves, or until a further step uses it up, which is assumed to take a second. Only the time that a site spends unreacted is counted, unless a reaction's note says otherwise, so a rate can exceed that step's. The rate includes the wait for a molecule, so it can't exceed the collisions, and methods that all reach that limit may still differ on the barrier. Tunnelling, other conformers and a weakly bound molecule's free gliding are left out, so the spread isn't the whole error. These are single steps on an ideal face, and not rates of growth."}, "known_errors": ["This method's transition states missed our check against measurements: r²SCAN+rVV10 put 18 of 19, mostly of small molecules on silicon and metals, lower against the gas than experiments do, and was off by 0.38 eV on average (76% of their mean size, or 3.7 decades in a rate at 250 °C), and rev-vdW-DF2 by 0.30 eV (59%). A second check judged r²SCAN+rVV10's mean errors by pass marks that we fixed beforehand. Its measurements are mostly of small molecules, and its desorptions mostly of weakly bound ones, near 200 K. The 55 free-energy barriers to desorption from metals were 22% off, mostly too high, which passes, but is no better than guessing one value for all (rev-vdW-DF2 was 30% off, mostly too low, and misses). Without Au and Ag r²SCAN+rVV10's error is 32%, which would miss. The 31 on bare oxides and graphite were 18% off, which passes (rev-vdW-DF2 was 29% off, and misses). The 20 prefactors of desorption were 1.5 decades off, mostly too high, which only just passes, but is no better than guessing one value for all. The 16 free-energy barriers to a first reaction on metals were 26% off, mostly too low, which misses (rev-vdW-DF2 was 26% off, mostly too low, and misses). The 14 free-energy barriers to a layer's decomposition on metals were 51% off, mostly too high, which misses, and is no better than guessing one value for all (rev-vdW-DF2 was 50% off, and misses). The worst was four times too high, in a perfect layer that left its fragments no free site, and 3 more layers gave no value. The 10 chances that a precursor reacts at a collision were 4.2 decades off, too high in 8, which misses, and is no better than guessing one value for all (rev-vdW-DF2 was 4.0 decades off, too high in 8, and misses). About half of those references are our estimates from the dose that saturates a face, whereas the calculation is for its best site. The 12 chances that H₂ or CH₄ reacts at a collision with a metal were 1.6 decades off, too high in 12, which passes (rev-vdW-DF2 was 1.0 decades off, too high in 10, and passes). The 43 full layers' densities were 27% off, which misses. On metals the outcome was right for 42 of 43 molecules that react on heating, and 18 of 27 that leave whole, which misses. Another 5 of its slowest cases hadn't ended. No rate was checked for a precursor of Mo, Ru or Hf, on a native oxide, or for any precursor on a layer.", "The layer is one packing in a small periodic cell, on an ideal slab, and a missing molecule repeats in every cell. A real layer has a range of gaps, and boundaries and dirt, and can spread aside to make room. A co-reactant can also change it, as by hydrolysing a silane's remaining ligands. So these numbers don't say whether a real film grows. No barrier in a layer has been checked against a measurement.", "Forty cases on layers were searched again, from another seed and with twice the effort. In r²SCAN+rVV10, 76 bound states moved by 0.06 eV on average (5% of the binding), and three were lower by 0.2 to 0.9 eV. 126 reactions' tops moved by 0.15 eV (13% of their mean distance from the gas's level): 12 were lower by 0.2 to 1.3 eV, and 14 higher by 0.2 to 1.0. So the fastest rate at 250 °C moved over a hundredfold on 17 of 75 faces. Both searches share their potentials and their rules for sites, and can miss the same path.", "Outside the rates, energies are electronic ones, extrapolated to no smearing, with no zero-point, thermal or entropy terms and no spin–orbit coupling. They hold for this slab and coverage, and the slab's size wasn't varied for this case.", "These are calculated steps on ideal slabs, and no forecast of whether or where a film grows, even where the methods agree. A rule that we built on such steps called 22 of 50 published cases of selective deposition rightly (44%), where always saying “no selectivity” gets 25."], "on_the_full_layer": {"the_layer_alone": {"room_above_the_roomiest_site_Å": 1.9, "work_function_eV": 4.03, "dipole_e_Å": 0.74}, "binding": {"value": {"quantity": "adsorption energy of the whole precursor, which is negative where it binds", "eV": {"r²SCAN+rVV10": -0.57, "optB88-vdW": -0.5, "rev-vdW-DF2": -0.37}, "agreement": "The slab's 3 methods with dispersion agree on the sign, and span 0.20 eV, or 35% of r²SCAN+rVV10's value."}, "held_by": "no bond or hydrogen bond, going by distances", "shortest_distances_Å": {"its Ru to an inhibitor's H": 3.0}, "height_of_its_Ru_above_the_undisturbed_layer's_highest_heavy_atom_Å": 1.8, "bader_charge_of_the_bound_molecule_e": -0.31, "notes_on_the_results": {"doubts": ["The search met a form of the layer that lies 0.34 eV below the one that it was given, and its energies count from that."]}}, "reactions": [{"sort": "scission of its Ru–O bond", "equation": "RuO₄ → RuO₃* + O*"}, {"sort": "an attack at a C–H bond of the inhibitor's, whose carbon is bonded to C", "equation": "[C₄H₁₀O₃Si]H* + RuO₄ → [C₄H₁₀O₃Si]ORuO₂(OH)*"}], "rates": {"celsius": [150, 250, 350], "gas_pressure_Pa": 10, "log10_collisions_with_a_site_per_second": [4.3, 4.3, 4.2], "the_whole_molecule": {"vibrations": "estimated", "entropy_of_adsorption_J_per_mol_K_at_250_C_and_1_bar": -141, "desorption": {"log10_prefactor_per_second_at_250_C": 15.4, "arrhenius_activation_energy_eV_at_250_C": {"r²SCAN+rVV10": 0.46, "rev-vdW-DF2": 0.26, "optB88-vdW": 0.39}, "log10_rate_constant_per_second": {"r²SCAN+rVV10": [9.9, 11.0, 11.7], "rev-vdW-DF2": [12.3, 12.9, "at once"], "optB88-vdW": [10.8, 11.7, 12.3], "spread": [2.4, 1.9, null]}}, "log10_share_of_sites_taken_if_it_did_not_react": {"r²SCAN+rVV10": [-5.6, -6.7, -7.4], "rev-vdW-DF2": [-8.0, -8.6, -9.1], "optB88-vdW": [-6.5, -7.4, -8.1], "spread": [2.4, 1.9, 1.7]}}, "reactions": [{"equation": "RuO₄ → RuO₃* + O*"}, {"equation": "[C₄H₁₀O₃Si]H* + RuO₄ → [C₄H₁₀O₃Si]ORuO₂(OH)*, where the inhibitor's group is in square brackets", "vibrations": "estimated", "over_its_transition_state_from_the_bound_molecule": {"log10_prefactor_per_second_at_250_C": 11.6, "arrhenius_activation_energy_eV_at_250_C": {"r²SCAN+rVV10": 1.22, "rev-vdW-DF2": 1.18, "optB88-vdW": 1.2}, "log10_rate_constant_per_second": {"r²SCAN+rVV10": [-2.9, -0.2, 1.7], "rev-vdW-DF2": [-2.4, 0.2, 2.1], "optB88-vdW": [-2.7, 0.0, 1.9], "spread": [0.5, 0.4, 0.4]}}, "log10_reverse_rate_constant_per_second": {"r²SCAN+rVV10": [-8.0, -4.1, -1.5], "rev-vdW-DF2": [-4.8, -1.5, 0.7], "optB88-vdW": [-5.4, -2.0, 0.3], "spread": [3.2, 2.6, 2.2]}, "log10_chance_that_a_colliding_molecule_reacts_before_it_leaves": {"r²SCAN+rVV10": [-12.8, -11.1, -9.9], "rev-vdW-DF2": [-14.7, -12.7, -12.0], "optB88-vdW": [-13.5, -11.7, -10.9], "spread": [1.9, 1.6, 2.1]}, "log10_rate_per_site_per_second_if_it_were_the_only_reaction": {"r²SCAN+rVV10": [-8.5, -6.9, -5.7], "rev-vdW-DF2": [-10.4, -8.4, -7.8], "optB88-vdW": [-9.2, -7.4, -6.7], "spread": [1.9, 1.5, 2.1]}}]}}, "on_the_layer_with_one_molecule_missing": {"the_layer_alone": {"room_above_the_roomiest_site_Å": 2.6, "work_function_eV": 3.88, "dipole_e_Å": 0.87}, "binding": {"doubts": ["Some of these results are doubtful; see the notes after them."], "value": {"quantity": "adsorption energy of the whole precursor, which is negative where it binds", "eV": {"r²SCAN+rVV10": -0.8, "optB88-vdW": -0.88, "rev-vdW-DF2": -0.69}, "agreement": "The slab's 3 methods with dispersion agree on the sign, and span 0.19 eV, or 24% of r²SCAN+rVV10's value."}, "held_by": "no bond or hydrogen bond, going by distances", "shortest_distances_Å": {"its Ru to an inhibitor's H": 3.1}, "height_of_its_Ru_above_the_undisturbed_layer's_highest_heavy_atom_Å": 0.5, "bader_charge_of_the_bound_molecule_e": -0.4, "changes_among_the_surface's_own_bonds": "O142–H182, H146–O240 and H165–O181 formed, and O164–H165 and O181–H182 parted", "notes_on_the_results": {"doubts": ["A proton of the surface has already moved in the bound state, from which no path was searched, so a barrier from it is an upper limit, and a rate that waits on it a lower one.", "The whole precursor binds more strongly once it has entered between the inhibitors, which is listed as a reaction.", "The search met a form of the layer that lies 0.90 eV below the one that it was given, and its energies count from that."]}}, "reactions": [{"sort": "scission of its Ru–O bond", "equation": "RuO₄ → RuO₃* + O*"}, {"sort": "the whole precursor's entry between the inhibitors, to bind there", "equation": "RuO₄ → RuO₄*, between the inhibitors"}], "not_searched": ["No further reaction was searched, since in the learned potential the precursor reacts freely with the face itself."], "rates": {"celsius": [150, 250, 350], "gas_pressure_Pa": 10, "log10_collisions_with_a_site_per_second": [4.3, 4.3, 4.2], "the_whole_molecule": {"vibrations": "estimated", "entropy_of_adsorption_J_per_mol_K_at_250_C_and_1_bar": -141, "desorption": {"log10_prefactor_per_second_at_250_C": 15.4, "arrhenius_activation_energy_eV_at_250_C": {"r²SCAN+rVV10": 0.8, "rev-vdW-DF2": 0.69, "optB88-vdW": 0.88}, "log10_rate_constant_per_second": {"r²SCAN+rVV10": [5.8, 7.7, 8.9], "rev-vdW-DF2": [7.2, 8.8, 9.8], "optB88-vdW": [4.9, 6.9, 8.3], "spread": [2.3, 1.9, 1.5]}}, "log10_share_of_sites_taken_if_it_did_not_react": {"r²SCAN+rVV10": [-1.5, -3.4, -4.7], "rev-vdW-DF2": [-2.9, -4.5, -5.6], "optB88-vdW": [-0.7, -2.7, -4.1], "spread": [2.2, 1.8, 1.5]}}, "reactions": [{"equation": "RuO₄ → RuO₃* + O*"}, {"equation": "RuO₄ → RuO₄*, between the inhibitors"}]}}, "run_times": ["annealing of the layer with the learned potential PET-MAD and D3(BJ), 2 runs (241 to 260 atoms): 2,294 to 4,852 s each on 16 vCPUs (AMD EPYC, Intel Xeon).", "search for the precursor's poses on the layer with the learned potential PET-MAD and D3(BJ), 2 runs (246 to 265 atoms): 1,613 to 2,930 s each on 16 vCPUs (AMD EPYC).", "search for the precursor's reaction in the layer with the learned potential PET-MAD and D3(BJ), 3 runs (246 to 265 atoms): 6,889 to 11,023 s each on 16 vCPUs (AMD EPYC).", "r²SCAN+rVV10 relaxation of a molecule in the DFT code, with the learned potential PET-MAD choosing the steps (5 atoms): 27 s on 8 vCPUs (AMD EPYC).", "r²SCAN+rVV10 single point of a molecule in the DFT code, with a search for lower electronic states (5 atoms): 35 s on 8 vCPUs (AMD EPYC).", "r²SCAN+rVV10 relaxation, with the learned potential PET-MAD choosing the steps, 15 runs (241 to 265 atoms): 119 to 2,689 s each on 16 vCPUs (AMD EPYC, Intel Xeon).", "anneals by molecular dynamics, and relaxations with a learned potential, and not DFT, 7 runs (246 to 265 atoms): 144 to 223 s each on one shared H100.", "r²SCAN+rVV10 single point, with a search for lower electronic states, 8 runs (241 to 265 atoms): 2,557 to 10,291 s each on 16 vCPUs (AMD EPYC, Intel Xeon).", "r²SCAN+rVV10 search for a saddle in the DFT code, with the learned potential PET-MAD choosing the steps, 5 runs (246 to 265 atoms): 1,157 to 3,305 s each on 16 vCPUs (AMD EPYC, Intel Xeon).", "a run of the DFT code that needed more memory, 6 runs (246 to 265 atoms): 685 to 12,828 s each on 16 vCPUs (AMD EPYC, Intel Xeon).", "r²SCAN+rVV10 single point, with a search for lower electronic states, 9 runs (246 to 265 atoms): 1,069 to 6,509 s each on 32 vCPUs (AMD EPYC, Intel Xeon).", "rev-vdW-DF2 single point, with a search for lower electronic states, 3 runs (241 to 265 atoms): 1,386 to 2,834 s each on 16 vCPUs (Intel Xeon).", "optB88-vdW single point, with a search for lower electronic states, 4 runs (241 to 265 atoms): 862 to 5,347 s each on 16 vCPUs (Intel Xeon).", "rev-vdW-DF2 single point of a molecule in the DFT code, with a search for lower electronic states (5 atoms): 14 s on 8 vCPUs (AMD EPYC).", "optB88-vdW single point of a molecule in the DFT code, with a search for lower electronic states (5 atoms): 13 s on 8 vCPUs (AMD EPYC).", "rev-vdW-DF2 single point, with a search for lower electronic states, 9 runs (246 to 265 atoms): 697 to 1,302 s each on 32 vCPUs (AMD EPYC, Intel Xeon).", "optB88-vdW single point, with a search for lower electronic states, 8 runs (246 to 265 atoms): 718 to 1,914 s each on 32 vCPUs (AMD EPYC, Intel Xeon).", "r²SCAN+rVV10 held relaxation, with the learned potential PET-MAD choosing the steps, 3 runs (246 to 265 atoms): 233 to 1,870 s each on 16 vCPUs (AMD EPYC, Intel Xeon).", "r²SCAN+rVV10 held relaxation, with the learned potential PET-MAD choosing the steps (246 atoms): 1,799 s on 32 vCPUs (Intel Xeon).", "r²SCAN+rVV10 relaxation, with the learned potential PET-MAD choosing the steps, 3 runs (246 atoms): 1,641 to 2,584 s each on 32 vCPUs (AMD EPYC, Intel Xeon).", "r²SCAN+rVV10 search for a saddle in the DFT code, with the learned potential PET-MAD choosing the steps (246 atoms): 4,964 s on 32 vCPUs (AMD EPYC).", "search for the precursor's way in between the inhibitors with the learned potential PET-MAD and D3(BJ) (265 atoms): 3,118 s on 16 vCPUs (Intel Xeon)."]}